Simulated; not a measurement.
{"formula": "CaY3Au4", "space_group": "R-3m", "property": "electric field gradients and quadrupole couplings", "method": {"name": "r²SCAN", "program": "dft", "known_error": "These runs use's own PAW data, which differ from the ground state's."}, "notes": ["The gradients are for atoms at rest. Vzz is the tensor's principal value of largest size. A coupling is the size of eQVzz/h, for the isotope's tabulated quadrupole moment Q (Stone, IAEA, INDC(NDS)-0833, 2021). A site's number counts its element's sites in the structure's order.", "Spin–orbit coupling is left out, which can move the gradients at and beside Au. In our tests it moved some heavy elements' by next to nothing, and Bi's in Bi₂Se₃ by over half."], "caution": "Some of these results are doubtful; see the notes after them.", "structure": {"cell": {"a": 5.067, "c": 24.91}, "sites": [["Ca", "3a", 0, 0, 0], ["Y", "3b", 0, 0, 0.5], ["Y", "6c", 0, 0, 0.2523], ["Au", "6c", 0, 0, 0.1302], ["Au", "6c", 0, 0, 0.3785]], "relaxed_in": "r²SCAN", "starting_structure": "a calculated one from the Alexandria database"}, "values": {"sites": {"Ca": {"Vzz_1e21_V_per_m2": 0.14, "asymmetry": 0.0, "isotope": "43Ca", "quadrupole_coupling_size_MHz": 0.136, "highest_NQR_line_MHz": 0.029}, "Y1": {"Vzz_1e21_V_per_m2": 0.72, "asymmetry": 0.0}, "Y2": {"Vzz_1e21_V_per_m2": -0.67, "asymmetry": 0.0}, "Au1": {"Vzz_1e21_V_per_m2": 1.45, "asymmetry": 0.0, "Vzz_axis": "along c (along its bonds to Ca and Y)", "isotope": "197Au", "quadrupole_coupling_size_MHz": 19.1, "highest_NQR_line_MHz": 9.56}, "Au2": {"Vzz_1e21_V_per_m2": -1.85, "asymmetry": 0.0, "Vzz_axis": "along c (towards a neighbouring Y)", "isotope": "197Au", "quadrupole_coupling_size_MHz": 24.4, "highest_NQR_line_MHz": 12.2}}}, "ground_state": {"method": "r²SCAN", "program": "dft", "energy_above_hull_meV_per_atom": 35, "magnetic_order": "none"}, "notes_on_the_results": {"notes": ["At Au1, a coarser mesh of k-points changes the gradient by 14%.", "By Löwdin's projections in the DFT code, Au1's d orbitals hold 9.61 electrons, and dxy + dx²−y² − (dxz + dyz)/2 − dz² is 0.00, with z along the axis of Vzz; Au2's d orbitals hold 9.62 electrons, and dxy + dx²−y² − (dxz + dyz)/2 − dz² is +0.01, with z along the axis of Vzz. These counts move charge from anions to cations, so they compare only between sites with like neighbours, and to about 0.03 electron. A positive imbalance makes Vzz more positive, but uneven p orbitals, which aren't counted, often outweigh it.", "The gradient at Au1 and Au2 is less sure than the known error says. Those of linear gold(I) were 11 to 38% too small, and those of square-planar gold(III) up to 1.9 mm/s off, most of all where the measured one is near zero.", "At Ca, Y1 and Y2, a coarser mesh of k-points may change the gradient by up to a quarter, or by 0.04 × 10²¹ V/m² where it is small."]}, "run_times": {"this_property": ["r²SCAN single point with electric field gradients (8 atoms, 2,048 k-points): 50 s on 4 vCPUs (Intel Xeon).", "r²SCAN single point with electric field gradients on a coarser k-mesh as a check (8 atoms, 1,323 k-points): 39 s on 4 vCPUs (Intel Xeon).", "r²SCAN single point (8 atoms, 500 k-points): 18 s on 4 vCPUs (AMD EPYC).", "Together these used 7.1 vCPU-minutes."]}}